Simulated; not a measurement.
{"formula": "TlCu2Br8", "space_group": "P-1", "property": "a calculation that gave no result", "of": {"calculation": "an absorption spectrum", "settings": {"gap": "HSE06", "wavelength": 589, "thickness": 500}}, "method": {"name": "an absorption spectrum, for the crystal as relaxed in r²SCAN+rVV10", "program": "dft"}, "notes": ["The remaining notes are on the crystal's structure and ground state.", "r²SCAN binds monovalent Cu in halides too weakly against divalent Cu and the metal, by 0.3 to 0.5 eV for each Cu atom in our tests against measurement. So it makes the real CuCl, CuBr and CuI unstable, and halides with less Cu too stable.", "Without a U, the gap in r²SCAN+rVV10 of a compound with moments on an open d shell can be several times too narrow.", "r²SCAN+rVV10 can choose the wrong magnetic order, or give one to a crystal that really has none."], "caution": "The crystal's structure or ground state is in some doubt; see the notes after the results.", "structure": {"cell": {"a": 6.842, "b": 7.557, "c": 12.923, "alpha": 105.77, "beta": 99.89, "gamma": 93.44}, "sites": [["Tl", "2i", 0.0843, 0.4596, 0.2528], ["Cu", "2i", 0.0528, 0.7528, 0.5331], ["Cu", "2i", 0.2521, 0.6186, 0.0218], ["Br", "2i", 0.0926, 0.3369, 0.8805], ["Br", "2i", 0.1546, 0.8204, 0.9132], ["Br", "2i", 0.1925, 0.193, 0.3533], ["Br", "2i", 0.1991, 0.4616, 0.6133], ["Br", "2i", 0.2848, 0.7613, 0.4176], ["Br", "2i", 0.2975, 0.979, 0.6716], ["Br", "2i", 0.3934, 0.4328, 0.137], ["Br", "2i", 0.4369, 0.9017, 0.14]], "relaxed_in": "r²SCAN+rVV10", "starting_structure": "a calculated one from the Alexandria database"}, "ground_state": {"method": "r²SCAN+rVV10", "program": "dft", "energy_above_hull_meV_per_atom": 64, "magnetic_order": "antiferromagnetic", "kind_of_order_is_decided_in_this_method": false}, "notes_on_the_results": {"notes": ["It stopped with an error.", "The remaining notes are on the crystal's structure and ground state.", "The crystal's relaxation began in space group C2/m with 11 atoms in the primitive cell, and didn't keep that symmetry.", "The magnetic order is undecided, since the lowest states are too close to rank with confidence.", "The gap depends on the order: in r²SCAN+rVV10 and on the same k-points, another state, with a net moment of 1.0 μB per formula unit, has a gap that is 0.08 eV narrower.", "Against the structure on which the magnetic orders were first compared, the lowest one's relaxation strains the crystal by up to 6.0% and shifts atoms by up to 1.07 Å.", "The ground state's band edges weren't searched for again with spin–orbit coupling, so its gap with that may be too wide."]}, "run_times": {"this_calculation": ["The DFT code, check of an input that wasn't run, unfinished: 1 s on 16 vCPUs (Intel Xeon)."]}}